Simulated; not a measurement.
{"material": "amorphous Sn₆₈In₃₂ oxide", "family": "amorphous oxide semiconductors", "design": {"base": "Sn", "second": "In", "second_percent": 32, "third": null, "third_percent": 0, "fourth": null, "fourth_percent": 0}, "nominal_atomic_percent": {"In": 11.27, "O": 64.79, "Sn": 23.94}, "method": "One cell of this glass, which learned potentials quenched from the melt and DFT then relaxed. One cell's values scatter about the glass's. Springs kept the hot anions from pairing. So fast a quench leaves more disorder than a real glass has, and the composition may really crystallise or unmix. VASP then calculated the cells in r²SCAN+rVV10 at one k-point, without spin. A cell counts as relaxed if no force is over 0.15 eV/Å. A learned potential proposes how the ions follow a strain or a field, and directions in which it slides are pinned. That can leave one cell's modulus a fifth too high. The moduli are Voigt's averages, an upper bound. Neighbours are counted within 1.32 times the cation's usual distance to its three nearest anions, and their means are over the cations. The mean bond length averages each kind of bond's median. The formation energy is from the elements' crystals and molecules, whose runs had their own cutoff and k-meshes, with no correction. The electrons' responses are plain r²SCAN's. The spectrum is of independent electrons on a finer mesh, with the empty bands raised by HSE06's shift. Tauc's line is fitted where α is 30,000 to 200,000 per cm, and no gap is given where it ends well below the cells' lowest transitions. The index is at 633 nm, from ε∞ in a finite field, with that spectrum's dispersion.", "check_against_measurements": {"summary": "Against measurements on dense films and bulk glasses of oxides and oxynitrides, this method's mean error, and its root-mean-square error in a change, were: density 1% low and 5% (45 cases); Young's modulus 18% low and 21% (29 cases); index 1% high and 3% (34 cases); dielectric constant κ 3% low and 37% (76 cases); Tauc gap 13% low and 23% (31 cases, and 1 with no value). Over amorphous materials of all sorts, they were 1% high and 2% for 50 bond lengths, and 1% high and 13% for 53 coordination numbers. No formation energy or thermal conductivity was compared.", "properties": {"density": {"bar": "met", "least_change_taken_as_resolved": "12%"}, "Young's modulus": {"bar": "missed, with an error in a change of 21% (23% among films), against a bar of 11% and 64% for predicting no change", "least_change_taken_as_resolved": "26%"}, "refractive index": {"bar": "missed, with an error in a change of 4.1% among films, against a bar of 3.5% and 19% for predicting no change", "least_change_taken_as_resolved": "7%"}, "dielectric constant κ": {"bar": "missed, with an error in a change of 37% (45% among films), against a bar of 15% and 90% for predicting no change", "least_change_taken_as_resolved": "57%"}, "mean bond length": {"bar": "missed, with an error in a change of 2.7% among films, against a bar of 2% and 22% for predicting no change", "least_change_taken_as_resolved": "4%"}, "mean coordination number": {"bar": "missed, with an error in a change of 13% (15% among films), against a bar of 10% and 69% for predicting no change", "least_change_taken_as_resolved": "17%"}}}, "atoms_in_the_cell": {"In": 10, "O": 63, "Sn": 24}, "density_g_per_cm3": 6.744, "youngs_modulus_gpa": 136.145, "mean_coordination": 5.912, "mean_bond_length_angstrom": 2.104, "formation_energy_ev_per_atom": -1.774, "bulk_modulus_gpa": 123.966, "shear_modulus_gpa": 51.689, "failures": [], "structure_from_the_learned_potential": {"cubic_cell_side_angstrom": 10.741, "positions_angstrom": {"In": [[7.319, 1.359, 10.438], [1.132, 9.442, 7.132], [10.645, 2.843, 4.475], [7.793, 5.238, 4.937], [9.589, 8.641, 4.899], [5.441, 1.38, 7.812], [3.021, 0.179, 10.308], [7.062, 9.435, 2.443], [5.339, 4.811, 7.711], [1.645, 2.915, 1.614]], "O": [[3.088, 8.729, 6.947], [5.649, 9.835, 7.557], [3.073, 4.224, 0.299], [8.467, 5.803, 0.519], [4.652, 6.868, 10.468], [0.832, 6.672, 1.59], [9.806, 8.073, 0.408], [5.803, 5.941, 4.605], [6.125, 4.974, 1.894], [0.937, 1.262, 3.181], [3.67, 10.647, 3.989], [8.984, 10.446, 3.759], [8.122, 7.016, 6.03], [7.25, 2.121, 8.452], [10.458, 7.015, 3.875], [8.311, 4.997, 8.577], [8.052, 9.744, 5.991], [6.87, 4.109, 6.521], [4.123, 9.323, 9.632], [6.014, 2.357, 1.278], [8.383, 3.069, 0.405], [9.011, 2.047, 5.784], [0.549, 0.687, 7.495], [2.616, 8.06, 3.627], [1.012, 9.842, 9.7], [3.328, 1.628, 1.08], [2.759, 9.397, 1.214], [6.849, 8.184, 0.297], [3.876, 2.721, 3.335], [0.996, 4.189, 3.222], [8.788, 5.016, 3.09], [5.161, 1.159, 9.886], [10.666, 5.892, 9.112], [9.884, 2.763, 8.825], [0.532, 4.23, 0.274], [1.913, 1.705, 9.511], [8.161, 7.92, 8.491], [9.597, 4.7, 6.224], [8.258, 10.564, 1.012], [6.508, 0.474, 3.407], [9.093, 2.284, 2.991], [3.424, 0.691, 7.109], [3.238, 5.769, 8.146], [10.454, 8.005, 6.873], [8.21, 7.914, 3.118], [5.424, 7.89, 2.377], [5.804, 1.057, 5.785], [0.738, 9.771, 5.084], [5.454, 8.62, 5.171], [4.135, 3.045, 8.373], [1.687, 6.294, 5.511], [5.879, 4.502, 9.804], [3.508, 5.637, 3.355], [1.586, 2.955, 5.791], [0.082, 1.419, 0.642], [5.372, 10.359, 1.339], [8.836, 0.032, 9.276], [0.359, 9.582, 2.125], [2.138, 7.284, 9.897], [1.509, 3.978, 8.132], [4.132, 4.268, 5.955], [6.724, 3.362, 4.006], [5.557, 6.981, 7.692]], "Sn": [[4.88, 4.222, 4.055], [7.681, 0.762, 5.0], [4.414, 10.17, 5.91], [8.435, 9.022, 10.131], [9.514, 4.396, 10.102], [6.86, 8.374, 6.908], [8.504, 3.272, 7.363], [1.061, 8.426, 0.485], [4.487, 7.315, 3.988], [4.579, 3.047, 10.489], [4.624, 8.624, 0.719], [6.421, 6.049, 0.272], [1.826, 10.002, 3.457], [2.091, 2.082, 7.555], [9.462, 6.421, 7.549], [3.835, 7.669, 8.545], [1.514, 6.181, 3.512], [9.459, 6.724, 2.118], [7.607, 3.562, 2.208], [4.794, 1.152, 2.554], [1.824, 5.245, 9.755], [2.293, 4.793, 6.475], [10.672, 0.944, 9.435], [9.904, 0.574, 2.197]]}}, "structure_relaxed_by_dft": {"cubic_cell_side_angstrom": 10.722, "positions_angstrom": {"In": [[7.304, 1.349, 10.417], [1.138, 9.434, 7.124], [10.622, 2.855, 4.468], [7.786, 5.234, 4.93], [9.575, 8.621, 4.897], [5.429, 1.384, 7.791], [3.027, 0.181, 10.275], [7.042, 9.412, 2.451], [5.334, 4.805, 7.69], [1.643, 2.904, 1.618]], "O": [[3.09, 8.704, 6.922], [5.646, 9.826, 7.549], [3.072, 4.23, 0.302], [8.441, 5.786, 0.528], [4.62, 6.838, 10.464], [0.844, 6.656, 1.574], [9.781, 8.05, 0.401], [5.794, 5.936, 4.616], [6.096, 4.95, 1.907], [0.94, 1.257, 3.18], [3.661, 10.633, 3.984], [8.972, 10.424, 3.76], [8.113, 7.011, 6.016], [7.24, 2.113, 8.433], [10.446, 6.989, 3.876], [8.288, 4.993, 8.567], [8.044, 9.74, 5.996], [6.863, 4.097, 6.504], [4.13, 9.303, 9.61], [5.998, 2.347, 1.278], [8.36, 3.06, 0.402], [8.996, 2.051, 5.771], [0.542, 0.699, 7.467], [2.62, 8.052, 3.599], [0.997, 9.818, 9.664], [3.31, 1.62, 1.08], [2.749, 9.382, 1.205], [6.82, 8.16, 0.282], [3.857, 2.721, 3.323], [0.992, 4.185, 3.216], [8.769, 5.002, 3.08], [5.144, 1.149, 9.863], [10.646, 5.896, 9.113], [9.866, 2.76, 8.815], [0.532, 4.21, 0.287], [1.908, 1.709, 9.496], [8.153, 7.908, 8.477], [9.601, 4.698, 6.217], [8.238, 10.535, 1.013], [6.498, 0.474, 3.401], [9.078, 2.278, 2.986], [3.403, 0.679, 7.102], [3.234, 5.761, 8.129], [10.458, 7.981, 6.867], [8.196, 7.893, 3.114], [5.416, 7.856, 2.37], [5.783, 1.057, 5.768], [0.749, 9.741, 5.075], [5.457, 8.611, 5.152], [4.12, 3.042, 8.354], [1.74, 6.309, 5.489], [5.865, 4.492, 9.787], [3.511, 5.626, 3.315], [1.583, 2.957, 5.775], [0.082, 1.402, 0.638], [5.355, 10.334, 1.339], [8.816, 0.028, 9.251], [0.345, 9.549, 2.122], [2.127, 7.28, 9.871], [1.489, 3.978, 8.122], [4.124, 4.263, 5.937], [6.71, 3.34, 4.005], [5.551, 6.974, 7.679]], "Sn": [[4.871, 4.22, 4.037], [7.666, 0.765, 4.995], [4.404, 10.151, 5.9], [8.409, 9.006, 10.117], [9.498, 4.388, 10.093], [6.851, 8.366, 6.898], [8.495, 3.271, 7.354], [1.053, 8.414, 0.474], [4.478, 7.3, 3.985], [4.567, 3.042, 10.471], [4.611, 8.601, 0.72], [6.395, 6.031, 0.288], [1.822, 9.983, 3.441], [2.088, 2.088, 7.54], [9.444, 6.416, 7.546], [3.828, 7.654, 8.529], [1.525, 6.172, 3.493], [9.449, 6.709, 2.116], [7.592, 3.543, 2.209], [4.781, 1.149, 2.552], [1.816, 5.241, 9.748], [2.287, 4.793, 6.467], [10.651, 0.94, 9.411], [9.886, 0.569, 2.195]]}}, "run_times": ["melt and quench on the learned potential PET-MAD-S 1.6 (with VASP's single points, to correct its pressure), 6 runs (97 to 102 atoms): 2,075 to 6,012 s each on 16 vCPUs (AMD EPYC, Intel Xeon).", "r²SCAN+rVV10 relaxation in VASP, 6 runs (97 to 102 atoms): 522 to 4,725 s each on 16 vCPUs (AMD EPYC, Intel Xeon).", "r²SCAN response to a field in VASP, 4 runs (97 to 102 atoms): 1,651 to 3,161 s each on 16 vCPUs (AMD EPYC, Intel Xeon).", "r²SCAN+rVV10 force constants in VASP, 4 runs (97 to 102 atoms): 882 to 1,417 s each on 16 vCPUs (AMD EPYC).", "r²SCAN+rVV10 elastic constants in VASP, 6 runs (97 to 102 atoms): 1,193 to 2,845 s each on 16 vCPUs (AMD EPYC, Intel Xeon).", "HSE06 levels in VASP, 4 runs (97 to 102 atoms): 212 to 578 s each on 16 vCPUs (AMD EPYC, Intel Xeon).", "r²SCAN optical spectrum in VASP, 4 runs (97 to 102 atoms): 1,387 to 3,097 s each on 16 vCPUs (AMD EPYC)."]}